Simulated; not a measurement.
{"formula": "TeO2", "space_group": "Pbca", "property": "Raman spectrum", "method": {"name": "harmonic modes at Γ, from force constants by displacements in r²SCAN+rVV10, and Born charges and Raman tensors by perturbation theory in r²SCAN, with Placzek's formula for a powder's areas at 532 nm and 300 K, off resonance", "program": "The DFT code, with our own scripts for the modes, their symmetries and their areas", "known_error": "In our tests on 40 insulators, half of 110 measured Raman lines were met within 1.4%, and nine in ten within 7%; the line of largest area was the one that is measured strongest in 8 of 10 crystals (whose spectra we took from memory), and no efficiency was set against a measured one."}, "notes": ["Strongest means of largest area. Widths aren't calculated, and a narrow line may stand taller.", "Only a few kinds of bond are examined in naming a mode's motion, so it may also stretch others.", "The values leave out spin–orbit coupling.", "The remaining notes are on the crystal's structure and ground state.", "A real form can lie above another if it is made at high pressure or temperature. DFT can also misrank two forms, as r²SCAN puts rutile above anatase, and hcp Co above bcc.", "The gap in r²SCAN+rVV10 is typically 20 to 30% too narrow, by our tests."], "caution": "Some of these results are doubtful; see the notes after them.", "values": {"lines_allowed_by_symmetry": 36, "strongest_line_cm-1": 656, "strongest_line_percent_of_area": 23, "strongest_line_efficiency_1e-9_per_cm_per_sr": 1100, "total_efficiency_1e-9_per_cm_per_sr": 4900, "lines": [{"frequency_cm-1": 57, "symmetry": "B1g", "area_percent_of_strongest": 42, "kinetic_energy_and_motion": "Te 91%"}, {"frequency_cm-1": 66, "symmetry": "Ag", "area_percent_of_strongest": 31, "kinetic_energy_and_motion": "Te 75%, O 25%"}, {"frequency_cm-1": 67, "symmetry": "B2g", "area_percent_of_strongest": "<1", "kinetic_energy_and_motion": "Te 93%"}, {"frequency_cm-1": 72, "symmetry": "B3g", "area_percent_of_strongest": 5, "kinetic_energy_and_motion": "Te 67%, O 33%"}, {"frequency_cm-1": 105, "symmetry": "Ag", "area_percent_of_strongest": 25, "kinetic_energy_and_motion": "O 78%, Te 22%"}, {"frequency_cm-1": 111, "symmetry": "B3g", "area_percent_of_strongest": 2, "kinetic_energy_and_motion": "O 71%, Te 29%"}, {"frequency_cm-1": 171, "symmetry": "B2g", "area_percent_of_strongest": 3, "kinetic_energy_and_motion": "Te 87%"}, {"frequency_cm-1": 181, "symmetry": "B1g", "area_percent_of_strongest": 19, "kinetic_energy_and_motion": "Te 84%, O 16%"}, {"frequency_cm-1": 189, "symmetry": "Ag", "area_percent_of_strongest": 24, "kinetic_energy_and_motion": "Te 72%, O 28%"}, {"frequency_cm-1": 194, "symmetry": "B3g", "area_percent_of_strongest": 2, "kinetic_energy_and_motion": "Te 61%, O 39%"}, {"frequency_cm-1": 215, "symmetry": "B1g", "area_percent_of_strongest": 1, "kinetic_energy_and_motion": "O 88%"}, {"frequency_cm-1": 217, "symmetry": "B3g", "area_percent_of_strongest": 2, "kinetic_energy_and_motion": "O 71%, Te 29%"}, {"frequency_cm-1": 218, "symmetry": "B2g", "area_percent_of_strongest": "<1", "kinetic_energy_and_motion": "O 75%, Te 25%"}, {"frequency_cm-1": 218, "symmetry": "Ag", "area_percent_of_strongest": 20, "kinetic_energy_and_motion": "O 78%, Te 22%"}, {"frequency_cm-1": 235, "symmetry": "Ag", "area_percent_of_strongest": 66, "kinetic_energy_and_motion": "Te 67%, O 33%"}, {"frequency_cm-1": 237, "symmetry": "B3g", "area_percent_of_strongest": 1, "kinetic_energy_and_motion": "Te 77%, O 23%"}, {"frequency_cm-1": 241, "symmetry": "B2g", "area_percent_of_strongest": "<1", "kinetic_energy_and_motion": "Te 75%, O 25%"}, {"frequency_cm-1": 243, "symmetry": "B1g", "area_percent_of_strongest": "<1", "kinetic_energy_and_motion": "Te 88%"}, {"frequency_cm-1": 322, "symmetry": "B2g", "area_percent_of_strongest": "<1", "kinetic_energy_and_motion": "O 99%"}, {"frequency_cm-1": 329, "symmetry": "B1g", "area_percent_of_strongest": "<1", "kinetic_energy_and_motion": "O 99%"}, {"frequency_cm-1": 357, "symmetry": "B1g", "area_percent_of_strongest": "<1", "kinetic_energy_and_motion": "O 88%"}, {"frequency_cm-1": 360, "symmetry": "B2g", "area_percent_of_strongest": 1, "kinetic_energy_and_motion": "O 92%"}, {"frequency_cm-1": 366, "symmetry": "Ag", "area_percent_of_strongest": 5, "kinetic_energy_and_motion": "O 72%, Te 28%"}, {"frequency_cm-1": 404, "symmetry": "B3g", "area_percent_of_strongest": "<1", "kinetic_energy_and_motion": "O 77%, Te 23%"}, {"frequency_cm-1": 445, "symmetry": "Ag", "area_percent_of_strongest": 11, "kinetic_energy_and_motion": "O 97%; stretches Te–O"}, {"frequency_cm-1": 446, "symmetry": "B3g", "area_percent_of_strongest": "<1", "kinetic_energy_and_motion": "O 98%; stretches Te–O"}, {"frequency_cm-1": 483, "symmetry": "B2g", "area_percent_of_strongest": "<1", "kinetic_energy_and_motion": "O 98%; stretches Te–O"}, {"frequency_cm-1": 484, "symmetry": "B1g", "area_percent_of_strongest": "<1", "kinetic_energy_and_motion": "O 98%; stretches Te–O"}, {"frequency_cm-1": 571, "symmetry": "Ag", "area_percent_of_strongest": 21, "kinetic_energy_and_motion": "O 94%; stretches Te–O"}, {"frequency_cm-1": 576, "symmetry": "B3g", "area_percent_of_strongest": 1, "kinetic_energy_and_motion": "O 93%; stretches Te–O"}, {"frequency_cm-1": 632, "symmetry": "B2g", "area_percent_of_strongest": 8, "kinetic_energy_and_motion": "O 95%; stretches Te–O"}, {"frequency_cm-1": 634, "symmetry": "B1g", "area_percent_of_strongest": 32, "kinetic_energy_and_motion": "O 95%; stretches Te–O"}, {"frequency_cm-1": 656, "symmetry": "Ag", "area_percent_of_strongest": 100, "kinetic_energy_and_motion": "O 96%; stretches Te–O"}, {"frequency_cm-1": 657, "symmetry": "B3g", "area_percent_of_strongest": 3, "kinetic_energy_and_motion": "O 96%; stretches Te–O"}, {"frequency_cm-1": 711, "symmetry": "B2g", "area_percent_of_strongest": "<1", "kinetic_energy_and_motion": "O 96%; stretches Te–O"}, {"frequency_cm-1": 713, "symmetry": "B1g", "area_percent_of_strongest": 2, "kinetic_energy_and_motion": "O 96%; stretches Te–O"}], "optical_modes_by_where_symmetry_allows_them": {"Raman": "9Ag + 9B1g + 9B2g + 9B3g", "infrared": "8B1u + 8B2u + 8B3u", "neither Raman nor infrared": "9Au"}, "mean_electronic_permittivity": 4.83}, "measured": ["Measured on TeO2 (alpha, tetragonal paratellurite, P41212): electronic permittivity 5.38 (single crystal, along c, 300 K, FT-IR reflectance)."], "structure": {"cell": {"a": 5.359, "b": 5.61, "c": 12.159}, "sites": [["Te", "8c", 0.0205, 0.123, 0.1177], ["O", "8c", 0.139, 0.1697, 0.9715], ["O", "8c", 0.2137, 0.0808, 0.6666]], "relaxed_in": "r²SCAN+rVV10", "starting_structure": "a measured one from the Crystallography Open Database"}, "ground_state": {"method": "r²SCAN+rVV10", "program": "dft", "energy_above_hull_meV_per_atom": 7, "magnetic_order": "none"}, "notes_on_the_results": {"notes": ["The line at 235 cm⁻¹ is 66% as strong as the strongest, so the calculation's error could make them change places.", "In the vibration at 656 cm⁻¹, with the largest move of an atom taken as 0.1 Å, the first-order changes of length include −0.01 to +0.10 Å for Te–O (1.91 to 2.15 Å long, and changing most at 1.91).", "With a least direct gap of only 2.56 eV in r²SCAN+rVV10, the Raman strengths are rough, and in our test a gap of 1.2 eV gave ZnO the wrong strongest line. They grow fast as a gap narrows, so any error in the gap shows in them, and a laser of 2.33 eV that is near the real gap, or above it, gives other strengths, by resonance.", "A separate calculation of its harmonic spectrum, by frozen waves, found no imaginary mode at its own wavevectors.", "The remaining notes are on the crystal's structure and ground state.", "The crystal lies 7 meV per atom above another structure of this formula, a measured one (COD 1530871) in space group P4_32_12, whose strongest bonds, judged by their lengths, form a three-dimensional network."]}, "run_times": {"this_property": ["r²SCAN+rVV10 finite-difference Γ-point phonons with their ground state (24 atoms, 48 k-points): 2.7 min on 16 vCPUs (AMD EPYC).", "r²SCAN DFPT permittivity and Born charges with their ground state (24 atoms, 48 k-points, further k-points of its own for the field's response): 36 s on 16 vCPUs (AMD EPYC).", "r²SCAN DFPT Raman tensors and χ⁽²⁾ with their ground state (24 atoms, 40 k-points, 108-point k-mesh for the density and further k-points of its own for the field's response): 2.4 min on 16 vCPUs (AMD EPYC).", "Together these used 90 vCPU-minutes."]}}